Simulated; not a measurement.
{"property": "binding of a point defect to a dislocation", "host": "Si", "host_structure": "diamond-cubic", "dislocation": "90° Shockley partial", "burgers_vector": "1/6⟨112⟩, 2.22 Å long", "line": "⟨110⟩", "glide_plane": "{111}", "form": "glide set, with the double-period reconstruction", "defect": "In in place of Si", "series": ["Substitutes for Si, and its vacancy, at the 90° Shockley partial (double period) in Si, by defect", "In in place of Si at the dislocations of Si, by dislocation", "Substitutional In at the 90° Shockley partial (double period) in diamond-cubic elements, by host"], "definition": "The defect's energy in the perfect crystal less that at its best place found at the core, each over the same cell without it, so that a positive value means attraction. The defect is defined by the atoms added and removed, and may take any shape. The main value has the Fermi level at the middle of each method's own gap, and on each side the charge that HSE06 makes stable there, among those found. The cores' own bands keep their filling.", "cell": "A periodic cell of 576 atoms, 15.4 Å long along the line, has two straight dislocations of opposite sign, joined by a ribbon of intrinsic stacking fault. Each lies 19 Å from the nearest other, and the cell was strained to cancel its mean stress, except along the line. One dislocation takes the defect.", "method": "Plane-wave PAW DFT in our DFT code, at 0 K, with no vibrations or spin–orbit coupling. Every run has a cutoff of 330 eV (the middle of its fade, and below the program's default for many elements) and Gaussian smearing of 0.01 eV. r²SCAN relaxed the structures, at its own lattice. The values in HSE06 and a dielectric-dependent r²SCAN hybrid (8.5% exact exchange, which is 1/ε∞ in r²SCAN) are single points on those. Each supercell's energy follows our DFT code's search for lower electronic states, magnetic ones included. The reference is a perfect supercell of 576 atoms with the same length along the line. Forces are under 0.02 eV/Å, at the k-point (¼, ¼, ¼). Charged cells have Kumagai and Oba's correction, with r²SCAN's static permittivity (a mean of 11.7), and the two cells are aligned by the potential at the atoms farthest from the cores. A charge counts only where our own test finds its carriers bound to the defect, and not spread through the cell or along a core. A carrier that only a hybrid's own relaxation would trap is missed.", "search": "At the core the learned potential PET-MAD made 79 relaxations, from unlike sites and from random leaps. At each charge of the main search another learned potential relaxed 59 starts. DFT relaxed 17 structures: the lowest of those and some sites picked for their strain or bonding, and at other charges its own lowest and some with a bond opened. The perfect crystal was searched likewise, with 3 in DFT.", "known_errors": "This kind of calculation missed its small check against measurements. In Si, r²SCAN binds neutral O 44% and neutral B 90% more strongly than measured, and neutral Au 53% more weakly, though measurements average over sites. A weaker check of sites, mostly against images of nitride alloys, passed with 9 of 10: in eight cases in GaN, AlN and diamond (four from one experiment) r²SCAN puts the solute on the observed side of the core, as its size alone would, and in GaN it picks the dislocation that gathers more Al, but not the one that gathers more Mg. Binding energies in other hosts, and the charge levels, are unchecked. In 15 repeats, a cell with 1.8 times the atoms changed r²SCAN's binding by 0.025 eV (3%) on average, and by up to 0.08 eV (20%) for a charged dopant in GaAs. In 5, a longer line changed it by 0.016 eV (1%) on average. In 29 random cases, two searches from different seeds, one twice as wide and neither with exchanges of atoms, gave main values within 0.05 eV in 25. For a vacancy and an interstitial in SiC they differed by 0.6 and 0.7 eV (19 and 66%). In 6 cases the energy at some charge differed by over 0.1 eV, so the other charges and the levels are less sure. On 67 bindings in 14 semiconductors, r²SCAN in VASP differed by 0.024 eV (2%) on average, and at most by 0.18 eV (43%), for Cu in InP. That leaves out five in which VASP ended in another spin state, and those in which it gave no value. In 58 tests of r²SCAN, PBEsol and RPBE on small cells, these settings gave forces within 0.5% of those at 600 eV with the default cores.", "charge": {"at_the_core": -1, "in_the_perfect_crystal": -1}, "binding_energy_eV": {"r²SCAN": 0.75, "HSE06": 0.77, "dielectric-dependent r²SCAN hybrid": 0.76}, "agreement": "All find attraction. They span 0.02 eV, or 3% of their mean size.", "second_code": {"about": "r²SCAN single points on the same structures and k-points, in VASP at 520 eV with its own PAW files and from the same starting moments, with the charge −1 on both sides.", "binding_eV": {"VASP": 0.76, "our DFT code": 0.75}}, "by_charge": {"+3": {"r²SCAN at the core": "leaves holes in a band", "r²SCAN in the perfect crystal": "not calculated"}, "+1": {"r²SCAN at the core": "4 Si at 2.55–2.61 Å, 0.0 μB, but not stable while the clean core is neutral, so the core itself may hold these carriers", "r²SCAN in the perfect crystal": "leaves holes in a band"}, "0": {"r²SCAN at the core": "4 Si at 2.55–2.60 Å, 1.0 μB", "r²SCAN in the perfect crystal": "4 Si at 2.51–2.55 Å, 1.0 μB", "binding_eV": {"r²SCAN": 0.69, "HSE06": 0.76}}, "−1": {"r²SCAN at the core": "4 Si at 2.55–2.59 Å, 0.0 μB", "r²SCAN in the perfect crystal": "4 Si at 2.51–2.52 Å, 0.0 μB", "binding_eV": {"r²SCAN": 0.75, "HSE06": 0.77}}}, "charge_levels": {"about": "Transitions between the charges that count, in eV above the perfect crystal's valence edge, so with no shallow, hydrogen-like ones. HSE06 has only the charges that r²SCAN makes stable in or near its gap, at the core or in the crystal. The core's are given only within the window in which the clean core stays neutral, as judged by the clean array's bands and by opening a bond to trap two carriers.", "r²SCAN": {"crystal's_gap": 0.77, "in_the_perfect_crystal": {"0/−1": 0.07}, "window": [0.07, 0.59], "at_the_core": "none found", "binding_eV_with_the_Fermi_level_at_the_window's_ends": [0.74, 0.75]}, "HSE06": {"crystal's_gap": 1.15, "in_the_perfect_crystal": {"0/−1": 0.13}, "window": [0.09, 0.97], "at_the_core": {"0/−1": 0.13}, "binding_eV_with_the_Fermi_level_at_the_window's_ends": [0.76, 0.77]}}, "by_place": {"about": "r²SCAN's binding at each unlike place that it relaxed, with the charge −1 there and in the perfect crystal.", "columns": ["x from the core's middle (Å)", "y", "the clean site's volume (% over the crystal's)", "nearest atoms", "binding (eV)"], "rows": [[2.2, 3.5, 6.6, "4 Si at 2.55–2.59 Å", 0.75], [-1.2, 3.5, 4.6, "4 Si at 2.54–2.59 Å", 0.66], [0.1, 2.8, 6.6, "4 Si at 2.55–2.57 Å", 0.6], [0.6, -0.4, 0.0, "4 Si at 2.50–2.61 Å", 0.36], [0.7, 0.6, 2.3, "4 Si at 2.52–2.57 Å", 0.35], [-11.0, -8.9, 0.1, "4 Si at 2.51–2.52 Å", 0.01, "between the dislocations"], [-2.2, -3.6, -5.9, "4 Si at 2.47–2.51 Å", -0.51]]}, "structures_in_r²SCAN": {"about": "Of the main states. Atoms are given in Å from the guest, with z along the line, and at the core y normal to {111}. The crystal's nearest neighbours are 2.36 Å apart. A Löwdin charge depends on its basis, and suits only a comparison of the two places.", "clean_core": {"period_ang": 7.7, "in_7.70_ang_of_line": {"rings_of_3_4_5_or_7_atoms": {"5": 4, "7": 8}, "atoms_without_their_four_usual_neighbours": {}}, "shortest_and_longest_bonds_ang": {"Si–Si": [2.31, 2.46]}, "least_and_greatest_bond_angle_deg": [94, 134]}, "at_the_core": {"ang_from_the_core's_middle": 4.1, "side": "away from the extra half-plane (stretched)", "clean_site's_Voronoi_volume_percent_over_the_crystal's": 6.6, "clean_site's_neighbours": {"Si": 4}, "electron's_potential_energy_at_the_clean_site_over_the_far_atoms'_eV": -0.35, "nearest_atoms": "4 Si at 2.55–2.59 Å", "ang_off_its_site": 0.06, "host_atoms_that_moved_over_0.3_bonds": 0, "Lowdin_charge_e": -0.06, "moment_added_to_the_cell_muB": 0.0, "charge_correction_eV": 0.06, "atoms": ["In 0.00 0.00 0.00", "Si 1.39 -0.69 2.02", "Si 1.42 -0.69 -2.02", "Si 0.03 2.59 0.00", "Si -2.47 -0.77 0.12", "Si 1.60 -3.03 1.78", "Si 0.20 0.15 -3.86", "Si -3.40 0.07 -1.88", "Si 0.19 0.15 3.89", "Si 0.67 -3.93 -0.26", "Si -3.42 0.06 2.07", "Si -1.08 3.33 1.94", "Si -1.08 3.34 -1.93", "Si 2.27 3.34 0.00", "Si 3.56 0.18 1.94", "Si 3.57 0.19 -1.95", "Si 1.86 -3.01 -2.05"]}, "in_the_perfect_crystal": {"nearest_atoms": "4 Si at 2.51–2.52 Å", "ang_off_its_site": 0.0, "host_atoms_that_moved_over_0.3_bonds": 0, "Lowdin_charge_e": -0.07, "moment_added_to_the_cell_muB": 0.0, "charge_correction_eV": 0.06, "atoms": ["In 0.00 0.00 0.00", "Si 1.19 -0.84 2.05", "Si 1.19 -0.84 -2.05", "Si -2.37 -0.84 0.00", "Si 0.00 2.52 0.00", "Si 0.02 -0.01 3.88", "Si 0.02 -0.01 -3.88", "Si -3.38 -0.01 1.93", "Si -2.26 -3.17 0.00", "Si -3.38 -0.01 -1.93", "Si -1.11 3.19 1.93", "Si 2.23 3.19 0.00", "Si -1.11 3.19 -1.93", "Si 1.13 -3.17 1.96", "Si 1.13 -3.17 -1.96", "Si 3.37 -0.01 1.96", "Si 3.37 -0.01 -1.96"]}}, "run_times": ["r²SCAN relaxation of the host alone in the dipole's cell, with a search for lower electronic states, in our DFT code (576 atoms): 339 s on 32 vCPUs (AMD EPYC).", "a search of a defect's sites and shapes, with the learned potential PET-MAD, 2 runs (576 atoms): 145 to 316 s each on 16 vCPUs (AMD EPYC, Intel Xeon).", "r²SCAN relaxation of the defect in the dipole's cell, with a search for lower electronic states, in our DFT code, 16 runs (576 atoms): 390 to 1,453 s each on 32 vCPUs (AMD EPYC, Intel Xeon).", "relaxations with a learned potential, and not DFT, 7 runs (576 atoms): 3 to 11 s each on one shared H100.", "r²SCAN relaxation of the defect in the dipole's cell, with a search for lower electronic states, in our DFT code (576 atoms): 41 s on one H100.", "HSE06 single point of the defect in the dipole's cell, with a search for lower electronic states, in our DFT code, 2 runs (576 atoms): 46 to 84 s each on one H200.", "HSE06 single point of the host alone in the dipole's cell, with a search for lower electronic states, in our DFT code (576 atoms): 44 s on one H200.", "HSE06 single point of the defect in the dipole's cell, with a search for lower electronic states, in our DFT code (576 atoms): 47 s on one H100.", "r²SCAN relaxation of carriers that the clean core traps, in the dipole's cell, with a search for lower electronic states, in our DFT code, 2 runs (576 atoms): 328 to 339 s each on 32 vCPUs (AMD EPYC).", "dielectric-dependent r²SCAN hybrid single point of the defect in the dipole's cell, with a search for lower electronic states, in our DFT code (576 atoms): 62 s on one H200.", "dielectric-dependent r²SCAN hybrid single point of the host alone in the dipole's cell, with a search for lower electronic states, in our DFT code (576 atoms): 54 s on one H200.", "r²SCAN relaxation of the host alone in the perfect supercell, with a search for lower electronic states, in our DFT code (576 atoms): 321 s on 32 vCPUs (AMD EPYC).", "r²SCAN relaxation of the defect in the perfect supercell, with a search for lower electronic states, in our DFT code, 3 runs (576 atoms): 489 to 1,860 s each on 32 vCPUs (AMD EPYC).", "HSE06 single point of the defect in the perfect supercell, with a search for lower electronic states, in our DFT code (576 atoms): 55 s on one H200.", "HSE06 single point of the host alone in the perfect supercell, with a search for lower electronic states, in our DFT code (576 atoms): 47 s on one H100.", "HSE06 single point of the defect in the perfect supercell, with a search for lower electronic states, in our DFT code (576 atoms): 46 s on one H100.", "dielectric-dependent r²SCAN hybrid single point of the defect in the perfect supercell, with a search for lower electronic states, in our DFT code (576 atoms): 61 s on one H200.", "dielectric-dependent r²SCAN hybrid single point of the host alone in the perfect supercell, with a search for lower electronic states, in our DFT code (576 atoms): 56 s on one H200."]}